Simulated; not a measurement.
{"formula": "MgSb2O4", "space_group": "P4_2/mbc", "property": "point defect", "of": {"defect": "interstitial Sb"}, "method": {"name": "DD-RSH-CAM supercell at one k-point, with the atoms held where r²SCAN left them after a search in PBEsol, and corrected for its size", "program": "VASP 6.6.1, with our DFT code for the band gap and the permittivities, and pydefect 0.10.1 for the correction", "known_error": "This sort of defect wasn't checked systematically, but donors' levels deeper than 0.1 eV were 0.4 eV from measured ones on average, and anion vacancies' 0.2 eV."}, "notes": ["Charges from +3 to −1 were calculated, in a supercell of 56 atoms whose images lie 10.4 Å apart. There, at one mean-value k-point, away from Γ, VASP relaxed 20 defect structures with PBEsol, and then, with r²SCAN, the best at each charge that the defect held. A relaxation stops, often at its first step in the second functional, once it is predicted to gain under 4 meV more in the first or 8 meV in the second, and that gain is counted. One that runs out of steps may have up to 50 meV left. The size correction (after Kumagai and Oba) uses a static permittivity of 8.3 to 10.5 by axis.", "Each charge's spin was chosen in PBEsol, at a k-point that splits degenerate levels, so a higher one may be the true one. Only its likeliest places were calculated, so a lower one may have been missed. Only the nearest neighbours are listed, so longer bonds may be left out.", "In our tests on nine oxides of Zn, Cd or main-group metals, DD-RSH-CAM's gap was always wider than the measured one, by 0.7 eV on average. So this gap may be too wide, and levels may lie nearer one edge or both than is given.", "The remaining notes are on the crystal's structure and ground state.", "The gap in r²SCAN is typically 20 to 30% too narrow, by our tests."], "caution": "Some of these results are doubtful; see the notes after them.", "structure": {"cell": {"a": 8.506, "c": 5.957}, "sites": [["Mg", "4d", 0, 0.5, 0.25], ["Sb", "8h", 0.1651, 0.1751, 0], ["O", "8g", 0.1773, 0.6773, 0.25], ["O", "8h", 0.1341, 0.4002, 0]], "relaxed_in": "r²SCAN", "starting_structure": "a calculated one from the Materials Project"}, "values": {"host_band_gap_eV": 4.26, "stable_charges": [3, 1, 0, -1], "further_charges_may_be_stable": true, "transition_levels": [{"charges": "+3/+1", "above_valence_band_eV": 2.37, "below_conduction_band_eV": 1.9}, {"charges": "+1/0", "above_valence_band_eV": 2.56, "below_conduction_band_eV": 1.71}, {"charges": "0/-1", "above_valence_band_eV": 3.21, "below_conduction_band_eV": 1.05}]}, "ground_state": {"method": "r²SCAN", "program": "our DFT code", "energy_above_hull_meV_per_atom": 0, "magnetic_order": "none"}, "notes_on_the_results": {"notes": ["VASP then ran DD-RSH-CAM on five of the defect's structures and on the perfect cell, with the atoms held. Those are the states that were stable in r²SCAN or might become so, and the hybrid hasn't tested any other charge. The valence-band top is the perfect cell's highest level, moved by r²SCAN's step from its k-point to the true top, and the gap of 4.3 eV is DD-RSH-CAM's by our DFT code. These values leave out spin–orbit coupling, which narrows the ground state's gap by 0.02 eV. DD-RSH-CAM's share of exact exchange falls from 100% at short range to 24% at long range, which is the inverse of the crystal's electronic permittivity, and is half way between at 0.4 Å.", "As the Fermi level rises through the gap, the defect's charge goes from +3 to +1, then 0, then −1. (+3/+1) lies 2.37 eV above the valence-band top and 1.90 eV below the conduction-band bottom. It takes more than one electron at once, but there the charge +2 lies 0.03 eV higher, so near that a negative U isn't shown. (+1/0) lies 2.56 eV above the valence-band top and 1.71 eV below the conduction-band bottom. (0/−1) lies 3.21 eV above the valence-band top and 1.05 eV below the conduction-band bottom.", "Counting from the valence-band top, the study from r²SCAN's energies, in HSE06's gap of 3.4 eV, has (+3/+2) at 1.73 eV; (+2/+1) at 1.79 eV; (+1/0) at 2.18 eV; (0/−1) at 2.65 eV. That puts (+3/+2) 1.69 eV, (+2/+1) 1.63 eV, (+1/0) 1.25 eV and (0/−1) 0.77 eV below HSE06's conduction-band bottom.", "At a charge of +3, it has 4 O at 2.01 to 2.16 Å, and one Sb atom has moved 1.5 Å away from it. At a charge of +1, it has 2 O at 2.00 to 2.14 Å, and one Sb atom has moved 1.1 Å away from it. At a charge of 0, with one unpaired electron and 60% of the atoms' spin on one Sb, it has 1 O at 2.01 Å, and one Sb atom has moved 1.3 Å away from it. At a charge of −1, it has 1 O at 2.08 Å, and one Sb atom has moved 1.2 Å away from it.", "At a charge of +3, DD-RSH-CAM leaves a force of 1.8 eV/Å, net of any in the perfect cell, on an atom, so that state might gain up to some tenths of an eV by relaxing.", "At a charge of −1 at least one starting structure didn't settle, or rearranged the whole cell, and is left out. The search stops at a charge of +3, though the defect has more electrons to lose. So a level may be missing where the Fermi level is low."]}, "run_times": {"this_property": ["Our DFT code, r²SCAN DFPT permittivity and Born charges with their ground state (28 atoms, 54 k-points, further k-points of its own for the field's response): 85 s on 4 vCPUs (Intel Xeon 6975P-C).", "Our DFT code, RPA@r²SCAN dielectric matrix at one q-point with its ground state (28 atoms, 2 k-points, 1,798 empty bands, 150 eV screening cutoff): 65 s on 16 vCPUs (AMD EPYC).", "Our DFT code, DD-RSH-CAM single point (28 atoms, 36 k-points): 2.4 min on 16 vCPUs (AMD EPYC).", "Our DFT code, r²SCAN single point (28 atoms, 24 k-points): 15 s on 4 vCPUs (Intel Xeon Platinum 8175M).", "Our DFT code, HSE06 single point (28 atoms, 36 k-points): 1.9 min on 16 vCPUs (AMD EPYC).", "Our DFT code, r²SCAN single point with band energies (28 atoms, 54 k-points, bands at 4 k-points): 14 s on 4 vCPUs (Intel Xeon 6975P-C).", "Our DFT code, r²SCAN DFPT Γ-point phonons, permittivity and Born charges with their ground state (28 atoms, 54 k-points, further k-points of its own for the field's response): 5.7 min on 4 vCPUs (AMD EPYC 9R45).", "pydefect, finite-size charge corrections, 26 runs: 2 to 4 s each on 4 vCPUs, summing to 62 s.", "Its runs, timed or not, include those on the perfect crystal, and the semilocal search for the defect's structures."]}}